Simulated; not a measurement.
{"formula": "YNi2Sn", "space_group": "P6_3/mmc", "property": "electric field gradients and quadrupole couplings", "method": {"name": "r²SCAN", "program": "our DFT code", "known_error": "In our tests on 74 crystals, 83 quadrupole couplings of various elements lay typically 10% from the measured ones, and within 25% four times in five, though small ones can be far off."}, "notes": ["The gradients are for atoms at rest. Vzz is the tensor's principal value of largest size. A coupling is the size of eQVzz/h, for the isotope's tabulated quadrupole moment Q (Stone, IAEA, INDC(NDS)-0833, 2021).", "Spin–orbit coupling is left out, which can move the gradients at and beside Sn. In our tests it moved some heavy elements' by next to nothing, and Bi's in Bi₂Se₃ by over half.", "The gradient at Ni is less sure than the known error says. In our repeats of gradients over 0.3 × 10²¹ V/m² that passed our other checks, our DFT code's and VASP's sizes differed by over a quarter at 17 of 48 sites of Ni and 12 of 44 of Ir, against 4% of all others."], "caution": "Some of these results are doubtful; see the notes after them.", "values": {"sites": {"Y": {"Vzz_1e21_V_per_m2": -3.86, "asymmetry": 0.0}, "Ni": {"Vzz_1e21_V_per_m2": -1.65, "asymmetry": 0.0, "Vzz_axis": "along c (towards a neighbouring Y)", "isotope": "61Ni", "quadrupole_coupling_size_MHz": 6.48, "highest_NQR_line_MHz": 3.24}, "Sn": {"Vzz_1e21_V_per_m2": 16.5, "asymmetry": 0.0}}}, "structure": {"cell": {"a": 4.314, "c": 8.735}, "sites": [["Y", "2c", "1/3", "2/3", 0.25], ["Ni", "4f", "1/3", "2/3", 0.578], ["Sn", "2a", 0, 0, 0]], "relaxed_in": "r²SCAN", "starting_structure": "a calculated one from the Alexandria database"}, "ground_state": {"method": "r²SCAN", "program": "our DFT code", "energy_above_hull_meV_per_atom": 30, "magnetic_order": "none"}, "notes_on_the_results": {"notes": ["By Löwdin's projections, Ni's d orbitals hold 8.93 electrons, and dxy + dx²−y² − (dxz + dyz)/2 − dz² is −0.09, with z along the axis of Vzz. These counts move charge from anions to cations, so they compare only between sites with like neighbours, and to about 0.03 electron. A positive imbalance makes Vzz more positive, but uneven p orbitals, which aren't counted, often outweigh it.", "At Y and Sn, a coarser mesh of k-points may change the gradient by up to a quarter, or by 0.04 × 10²¹ V/m² where it is small."]}, "run_times": {"this_property": ["Our DFT code, r²SCAN single point with electric field gradients (8 atoms, 3,610 k-points): 13 s on 16 vCPUs (AMD EPYC).", "Our DFT code, r²SCAN single point with electric field gradients (8 atoms, 1,800 k-points): 24 s on 4 vCPUs (AMD EPYC).", "Our DFT code, r²SCAN single point (8 atoms, 864 k-points): 21 s on 4 vCPUs (AMD EPYC).", "Together these used 6.5 vCPU-minutes."]}}